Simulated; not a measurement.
{"formula": "C14H13ClCuN2O6", "space_group": "P-1", "property": "magnetic ground state among collinear orders", "method": {"name": "r²SCAN+rVV10", "program": "dft", "known_error": "On insulators without a U in our tests, it told rightly whether a magnet has a net moment or is an antiferromagnet in 124 of 135, missed measured ordered moments by 0.4 μB on average, and gave an order to 9 of 22 that really have none. Its competing phases and elements may have used any of our builds. Put on one zero, their energies agreed within 0.13 meV per atom in nine of ten, but about one magnetic run in fifty ended in another state."}, "notes": ["The moments are spins alone, and a site's is that within a sphere whose radius is about 0.4 of its atom's shortest bond.", "A label such as N1 counts that element's sites, in the structure's order.", "r²SCAN binds monovalent Cu in oxides too weakly against divalent Cu and the metal, by about 0.1 eV for each Cu atom in our test against measurement. So it makes Cu₂O unstable against CuO and Cu, though the real one is stable. r²SCAN binds monovalent Cu in halides too weakly against divalent Cu and the metal, by 0.3 to 0.5 eV for each Cu atom in our tests against measurement. So it makes the real CuCl, CuBr and CuI unstable, and halides with less Cu too stable.", "Without a U, the gap in r²SCAN+rVV10 of a compound with moments on an open d shell can be several times too narrow."], "caution": "Some of these results are doubtful; see the notes after them.", "values": {"magnetic_order": "ferromagnetic", "kind_of_order_is_decided_in_this_method": false, "net_moment_μB_per_formula_unit": 1.0, "magnetisation_T": 0.033, "site_moments_μB": {"N1": 0.05, "N2": 0.05, "Cu": 0.64, "Cl": 0.09}, "list_of_orders": [{"order": "spins opposed in none of the Cu–Cu pairs at 7.24 Å, all at 7.61 Å and all at 8.38 Å", "energy_meV_per_magnetic_atom": -0.3}, {"order": "spins opposed in none of the Cu–Cu pairs at 7.24 Å, all at 7.61 Å and none at 8.38 Å", "energy_meV_per_magnetic_atom": -0.2}, {"order": "spins opposed in all of the Cu–Cu pairs at 7.24 Å, none at 7.61 Å and all at 8.38 Å", "energy_meV_per_magnetic_atom": -0.2}, {"order": "spins opposed in all of the Cu–Cu pairs at 7.24 Å, none at 7.61 Å and none at 8.38 Å", "energy_meV_per_magnetic_atom": -0.2}, {"order": "parallel spins", "energy_meV_per_magnetic_atom": 0}]}, "structure": {"cell": {"a": 7.613, "b": 7.785, "c": 14.531, "alpha": 83.54, "beta": 85.78, "gamma": 56.04}, "sites": [["N", "2i", 0.1377, 0.1915, 0.1093], ["N", "2i", 0.2488, 0.0338, 0.3742], ["H", "2i", 0.0358, 0.675, 0.1448], ["H", "2i", 0.1448, 0.9466, 0.8216], ["H", "2i", 0.2003, 0.5877, 0.7584], ["H", "2i", 0.202, 0.3026, 0.4146], ["H", "2i", 0.1959, 0.257, 0.7306], ["H", "2i", 0.2275, 0.6429, 0.338], ["H", "2i", 0.2595, 0.7121, 0.0206], ["H", "2i", 0.26, 0.8528, 0.6324], ["H", "2i", 0.2988, 0.6312, 0.5107], ["H", "2i", 0.348, 0.6856, 0.8532], ["H", "2i", 0.3547, 0.7692, 0.1861], ["H", "2i", 0.4022, 0.1909, 0.0654], ["H", "2i", 0.4836, 0.5939, 0.3206], ["Cu", "2i", 0.2098, 0.1232, 0.2419], ["C", "2i", 0.0161, 0.2816, 0.9265], ["C", "2i", 0.0458, 0.7796, 0.9131], ["C", "2i", 0.1096, 0.7369, 0.0047], ["C", "2i", 0.1811, 0.7889, 0.8348], ["C", "2i", 0.2038, 0.256, 0.9505], ["C", "2i", 0.2099, 0.2338, 0.6004], ["C", "2i", 0.225, 0.1549, 0.4389], ["C", "2i", 0.23, 0.0944, 0.5325], ["C", "2i", 0.2595, 0.2091, 0.0432], ["C", "2i", 0.2579, 0.9028, 0.5597], ["C", "2i", 0.2785, 0.848, 0.3995], ["C", "2i", 0.2812, 0.7791, 0.4923], ["C", "2i", 0.3144, 0.7171, 0.3236], ["C", "2i", 0.3359, 0.2927, 0.8803], ["O", "2i", 0.1415, 0.7383, 0.7509], ["O", "2i", 0.1805, 0.1759, 0.6862], ["O", "2i", 0.2216, 0.3831, 0.5787], ["O", "2i", 0.2488, 0.8404, 0.2373], ["O", "2i", 0.2718, 0.3471, 0.7972], ["O", "2i", 0.5004, 0.7259, 0.0939], ["Cl", "2i", 0.3299, 0.3259, 0.2418]], "relaxed_in": "r²SCAN+rVV10", "starting_structure": "a measured one from the Crystallography Open Database"}, "ground_state": {"method": "r²SCAN+rVV10", "program": "dft", "energy_above_hull_meV_per_atom": 214}, "notes_on_the_results": {"notes": ["By their coarse meshes of k-points, the list's energies can be several meV off.", "Its volume ends 6% smaller than in the measured structure from which it began. The calculation leaves out thermal and zero-point expansion.", "The magnetic order is undecided, since the lowest states are too close to rank with confidence. One of them has opposed spins and no net moment, and the values are for another. The spins lie 7.2 Å or more apart and hardly couple, so they would be paramagnetic at all but the lowest temperatures.", "No state is clearly lower than this one, of those found from 22 collinear starts. The list's distances and energies, per Cu, are from rougher runs with fewer k-points, on the structure relaxed from parallel spins. With the full k-points, and relaxed only where that promised a gain, the best other state lies 0.3 meV per Cu lower. That is so slight that parallel spins are shown by convention. The gap depends on the order: in r²SCAN+rVV10 and on the same k-points, another state, with opposed spins and no net moment, has a gap that is 0.09 eV wider. The list leaves out further states, from 0.0 up."]}}